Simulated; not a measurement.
{"formula": "Rh4PdB2", "space_group": "Ima2", "property": "relaxed structure and formation energy", "method": {"name": "r²SCAN", "program": "dft", "known_error": "On alloys and other crystals with few anions or none in our tests, it missed measured formation enthalpies by 0.05 eV per atom and volumes by 1.5% on average. Its competing phases and elements may have used any of our builds. Put on one zero, their energies agreed within 0.13 meV per atom in nine of ten, but about one magnetic run in fifty ended in another state."}, "notes": ["A learned potential took the relaxation's first steps, and DFT finished it. No distortion of lower symmetry was looked for, except any that an order of spins or orbitals brings, so the crystal may be unstable against one.", "The hull is built from a list of measured and predicted phases of these elements, in the same method. Most of those were relaxed by a learned potential and then loosely by DFT, which in a few left the potential's cell as it was.", "In our tests the cohesive energies of 22 transition metals missed by 0.4 eV per atom on average, and a compound carries its elements' errors in proportion.", "The states at the Fermi level are averaged over about 0.1 eV.", "A label such as Rh1 counts that element's sites, in the structure's order.", "The formation energy is relative to fcc Rh, fcc Pd (ferromagnetic in r²SCAN, unlike the real metal; the moments lower that metal by about 10 meV per Pd atom) and α-rhombohedral B.", "Our list of phases has no other structure of this formula, so none was compared."], "caution": "Some of these results are doubtful; see the notes after them.", "values": {"formation_energy_eV_per_atom": -0.188, "energy_above_hull_meV_per_atom": 99, "cohesive_energy_eV_per_atom": 5.65, "band_gap_eV": 0.0, "states_at_fermi_level_per_eV_per_atom": 0.92, "unenhanced_sommerfeld_coefficient_mJ_per_K2_per_mol_of_atoms": 2.16, "density_g_per_cm3": 10.53, "volume_Å3_per_atom": 12.16, "magnetic_order": "ferromagnetic", "kind_of_order_is_decided_in_this_method": false, "net_moment_μB_per_formula_unit": 0.49, "dimensions_of_bonding": 3, "is_polar": true, "nearest_neighbours_Å": {"Rh–B": 2.06, "Pd–B": 2.21}, "neighbours": {"Rh1": "2 B at 2.09 Å (85° apart), 8 Rh at 2.67 to 2.82 Å and 2 Pd at 2.73 and 2.83 Å", "Rh2": "4 B (2 at 2.13 and 2 at 2.16 Å), 8 Rh at 2.78 to 3.01 Å and 3 Pd (1 at 2.78 and 2 at 2.82 Å)", "Rh3": "2 B at 2.06 and 2.07 Å (71° apart), 9 Rh at 2.67 to 3.01 Å and 3 Pd (1 at 2.83, 1 at 2.87 and 1 at 2.93 Å)", "Pd": "2 B at 2.21 Å (79° apart) and 11 Rh at 2.73 to 2.93 Å", "B1": "4 Rh (2 at 2.09 and 2 at 2.13 Å) and 2 Pd at 2.21 Å [BRh₄Pd₂ trigonal prism]", "B2": "6 Rh (2 at 2.06, 2 at 2.07 and 2 at 2.16 Å) [BRh₆ octahedron]"}, "lowest_mixture_of_other_formulas": [{"formula": "Rh2B", "space_group": "P2_1/m", "share_of_atoms": 0.429, "formation_energy_eV_per_atom": -0.316, "structure_is_from": "our own calculations"}, {"formula": "RhPdB", "space_group": "Fdd2", "share_of_atoms": 0.429, "formation_energy_eV_per_atom": -0.354, "structure_is_by_analogy": true}, {"formula": "Rh", "share_of_atoms": 0.143}], "energy_above_that_mixture_meV_per_atom": 99}, "structure": {"cell": {"a": 5.631, "b": 12.555, "c": 4.817}, "sites": [["Rh", "4b", 0.25, 0.003, 0], ["Rh", "4b", 0.25, 0.6075, 0.0005], ["Rh", "8c", 0.013, 0.1871, 0.0043], ["Pd", "4b", 0.25, 0.1139, 0.5121], ["B", "4a", 0, 0, 0.3208], ["B", "4b", 0.25, 0.7488, 0.2553]], "relaxed_in": "r²SCAN", "before_relaxation": {"source": "a calculated one from the Alexandria database", "space_group": "Ima2", "cell": {"a": 5.706, "b": 12.656, "c": 4.842}, "sites": [["Rh", "4b", 0.25, 0.0019, 0], ["Rh", "4b", 0.25, 0.6076, 0.0012], ["Rh", "8c", 0.0138, 0.1876, 0.0068], ["Pd", "4b", 0.25, 0.1133, 0.5119], ["B", "4a", 0, 0, 0.3198], ["B", "4b", 0.25, 0.7483, 0.257]]}}, "notes_on_the_results": {"notes": ["The magnetic order is undecided, since the lowest states are too close to rank with confidence. DFT often gives a metal weak moments that the real one lacks, so this one's may not be real."]}, "run_times": {"relaxation_and_ground_state": ["The learned potential PET-MAD, first guess at the structure, which DFT may not use (14 atoms): 20 s on 4 vCPUs (Intel Xeon).", "r²SCAN single point, 8 runs (14 atoms): from 14 s (200 k-points, light settings) to 80 s (200 k-points, spin-polarised, light settings) on 4 vCPUs, summing to 5.5 min.", "r²SCAN single point, 6 runs (14 atoms): from 14 s (480 k-points) to 42 s (480 k-points, spin-polarised) on 16 vCPUs (Intel Xeon), summing to 2.4 min.", "r²SCAN relaxation, 2 runs (14 atoms, spin-polarised): 32 s (240 k-points, 6 steps) and 71 s (480 k-points, 4 steps) on 16 vCPUs.", "r²SCAN single point with band energies (14 atoms, 480 k-points, bands at 207 k-points, spin-polarised): 89 s on 16 vCPUs (Intel Xeon).", "Together these used 1.9 vCPU-hours."]}}